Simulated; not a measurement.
{"formula": "Ta6FeAs2", "space_group": "P-62m", "property": "orbital make-up of the electronic states", "method": {"name": "r²SCAN, with Löwdin's projections of the states", "program": "our DFT code", "known_error": "In our tests on 61 crystals, our DFT code and VASP agreed within 0.05 eV on a centre and 1 point on a share nine times in ten, but another choice of orbitals often changes a share by 10 to 60% of itself, and typically moves a centre by 0.1 eV, or by 0.3 for an early metal's d and 0.7 for a metal's p."}, "notes": ["Our DFT code projects the states on free atoms' orbitals, made orthogonal by Löwdin's method, and our own script averages over energy, so counts and shares are approximate.", "A shell's centre is the mean energy of the middle 80% of its filled states, over all its element's atoms, and its marks are the means around their 10% and 90% points. Its count includes its share of the bonds, so a formally empty shell has one too.", "Energies are from the Fermi level, and states are counted down to −12 eV, or −17 for Ta 5d, As 4s and As 4p. A shell may have gaps between its marks, so its centre is a mean and needn't be a level. Weight in a distant band can pull a mark far out, and the centre too.", "Densities of states are of both spins, and are converged to about 5%, except beside narrow peaks and in dips. Those at the Fermi level are averaged over about 0.1 eV, so beside a steep edge they take in its tail.", "The rest of the states lies in shells that aren't named, such as most elements' outer s, or in no orbital, as between the atoms. Most metals' empty p shells aren't projected on, so their neighbours' counts and shares take in part of that weight.", "These states are calculated without spin–orbit coupling, which would split Ta 5d.", "The remaining notes are on the crystal's structure and ground state.", "r²SCAN puts the magnetic metals Cr, Fe and Co too low in energy beside many of their compounds, so one that has been made can seem unstable, most of all where that element is among its competing phases."], "caution": "The crystal's structure or ground state is in some doubt; see the notes after the results.", "structure": {"cell": {"a": 7.052, "c": 3.414}, "sites": [["Ta", "3f", 0.4086, 0, 0], ["Ta", "3g", 0.7516, 0, 0.5], ["Fe", "1a", 0, 0, 0], ["As", "2d", "1/3", "2/3", 0.5]], "relaxed_in": "r²SCAN", "starting_structure": "a calculated one from the Alexandria database"}, "values": {"filled_shells": {"Ta 5d": {"electrons_per_atom": 4.1, "centre_eV": -2.91, "lower_mark_eV": -6.1, "upper_mark_eV": -0.8}, "Fe 3d": {"electrons_per_atom": 6.9, "centre_eV": -2.51, "lower_mark_eV": -3.9, "upper_mark_eV": -0.9}, "As 4s": {"electrons_per_atom": 1.4, "centre_eV": -13.2, "lower_mark_eV": -13.9, "upper_mark_eV": -9.5}, "As 4p": {"electrons_per_atom": 3.6, "centre_eV": -5.45, "lower_mark_eV": -7.4, "upper_mark_eV": -2.8}}, "states_at_the_fermi_level_per_eV_per_atom": 0.61, "mean_states_per_eV_per_atom_in_ranges_from_the_fermi_level": {"−1.5 to 0 eV": 0.62, "−0.3 to 0 eV": 0.46, "0 to 0.3 eV": 0.7, "0 to 1.5 eV": 0.78}, "shares_at_the_fermi_level_percent": {"Ta 5d": 75, "Fe 3d": 13, "As 4p": 4, "As 4s": 1, "the rest": 7}, "states_at_the_fermi_level_per_eV_per_atom_of_its_element": {"Ta 5d": 0.69, "Fe 3d": 0.74, "As 4s": 0.021, "As 4p": 0.12}}, "ground_state": {"method": "r²SCAN", "program": "our DFT code", "energy_above_hull_meV_per_atom": 76, "magnetic_order": "antiferromagnetic", "kind_of_order_is_decided_in_this_method": false}, "notes_on_the_results": {"notes": ["Within 1.5 eV of the Fermi level the density of states, per eV and atom and averaged over about 0.1 eV, is highest (1.15) at −1.25 eV. Within 1.5 eV of the Fermi level it is lowest (0.40) at −0.65 eV.", "The remaining notes are on the crystal's structure and ground state.", "The magnetic order is undecided, since the lowest states are too close to rank with confidence. DFT often gives a metal weak moments that the real one lacks, so this one's may not be real."]}, "run_times": {"this_property": ["Our DFT code, r²SCAN single point with density of states (18 atoms, 180 k-points, 1,210-point k-mesh for the density of states, spin-polarised): 88 s on 16 vCPUs (AMD EPYC)."]}}